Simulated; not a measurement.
{"formula": "HgPuO4", "space_group": "P2_1/c", "property": "relaxed structure and formation energy", "method": {"name": "r²SCAN", "program": "dft", "known_error": "On compounds of Pa to Cm in our tests, with or without rVV10, it missed over 50 measured formation enthalpies by 0.07 to 0.08 eV per atom and 147 volumes by 2.2% on average."}, "notes": ["The values with spin–orbit coupling rest on a further run, with no atom moved and the spins started along c. All the others leave it out. With Pa to Cm we haven't tested the coupling's effect on the formation energy against measurement, and it can differ much between functionals and between programs.", "The hull is built from a list of measured and predicted phases of these elements, in the same method. Most of those were relaxed by a learned potential and then loosely by DFT, which in a few left the potential's cell as it was.", "In our tests the cohesive energies of Th to Cm missed by up to 1 eV per atom.", "The density takes Pu's mass number as 244.", "A label such as O1 counts that element's sites, in the structure's order.", "Our list of phases has no other structure of this formula, so none was compared.", "A partly filled 5f shell has several states in r²SCAN, and a calculation can end in one that is up to 0.1 eV per atom above the lowest, with another gap and another ranking of the magnetic orders.", "The moments on plutonium are the spins alone, without the orbital moment, which opposes the spin and is usually as large or larger. The real moments on plutonium, and their order, may be quite different, or they may vanish.", "Plutonium has no stable isotope, so this crystal is radioactive.", "r²SCAN can choose the wrong magnetic order, or give one to a crystal that really has none."], "caution": "Some of these results are doubtful; see the notes after them.", "values": {"formation_energy_eV_per_atom": -1.866, "energy_above_hull_meV_per_atom": 64, "cohesive_energy_eV_per_atom": 4.38, "band_gap_eV": 0.87, "gap_is_direct": false, "least_direct_gap_eV": 0.95, "density_g_per_cm3": 8.51, "volume_Å3_per_atom": 16.53, "magnetic_order": "ferromagnetic", "kind_of_order_is_decided_in_this_method": false, "net_moment_μB_per_formula_unit": 2.0, "formation_energy_with_spin_orbit_eV_per_atom": -1.937, "band_gap_with_spin_orbit_eV": 0.82, "dimensions_of_bonding": 3, "is_polar": false, "nearest_neighbours_Å": {"Pu–O": 1.86, "Hg–O": 2.01}, "neighbours": {"Hg": "4 O (2 at 2.01 and 2 at 2.79 Å, the nearest two 180° apart) [HgO₄, flat, with angles of 87, 93 and 180°; 2 more O at 3.16 Å]", "Pu": "6 O (2 at 1.86, 2 at 2.06 and 2 at 2.35 Å) [PuO₆ octahedron, uneven bonds, angles 87 to 93°]", "O1": "2 Hg at 2.01 and 2.79 Å and 1 Pu at 2.06 Å", "O2": "2 Pu at 1.86 and 2.35 Å (146° apart)"}, "shortest_distances_of_other_pairs_Å": {"Hg–Pu": 3.53}, "lowest_mixture_of_other_formulas": [{"formula": "PuO2", "space_group": "Fm-3m", "share_of_atoms": 0.5, "formation_energy_eV_per_atom": -3.581, "structure_is_from": "the Materials Project"}, {"formula": "HgO", "space_group": "Pnma", "share_of_atoms": 0.333, "formation_energy_eV_per_atom": -0.403, "structure_is_from": "the Materials Project"}, {"formula": "O2", "space_group": "C2/m", "share_of_atoms": 0.167, "formation_energy_eV_per_atom": -0.028, "structure_is_from": "the Materials Project"}], "energy_above_that_mixture_meV_per_atom": 64}, "structure": {"cell": {"a": 6.615, "b": 5.45, "c": 5.921, "beta": 111.68}, "sites": [["Hg", "2a", 0, 0, 0], ["Pu", "2d", 0.5, 0, 0.5], ["O", "4e", 0.181, 0.1079, 0.3383], ["O", "4e", 0.4335, 0.7798, 0.8068]], "relaxed_in": "r²SCAN", "before_relaxation": {"source": "a calculated one from the Alexandria database", "space_group": "P2_1/c", "cell": {"a": 7.07, "b": 5.704, "c": 6.011, "beta": 115.12}, "sites": [["Hg", "2a", 0, 0, 0], ["Pu", "2d", 0.5, 0, 0.5], ["O", "4e", 0.1903, 0.1001, 0.3495], ["O", "4e", 0.4431, 0.7278, 0.7486]]}}, "notes_on_the_results": {"notes": ["DFT reaches this structure both by itself and after a learned potential has taken the relaxation's first steps. No distortion of lower symmetry was looked for, except any that an order of spins or orbitals brings, so the crystal may be unstable against one.", "Another state ties with parallel spins, which are shown by convention.", "The crystal's relaxation moved far from the starting structure.", "Through its 4 O, Hg shares corners with 4 Hg (Hg–O–Hg 113°) and 4 Pu. Through its 6 O, Pu shares corners with 4 Hg and 4 Pu (Pu–O–Pu 146°).", "The formation energy is relative to solid Hg, distorted δ-Pu (not its usual form, antiferromagnetic in r²SCAN, unlike the real metal) and O₂ molecules.", "The magnetic order is undecided, since the lowest states are too close to rank with confidence.", "The gap depends on the order: in r²SCAN and on the same k-points, another state, with opposed spins and no net moment, has a gap that is 0.19 eV wider.", "The band gap is indirect, from a point near k = (0.33, 0, −0.42) to Γ. Both edges of the gap belong to the majority spin. The least direct gap within one spin lies at Γ. r²SCAN puts the filled 5f levels of plutonium too high and the empty ones too low, so the real gap may be much wider than r²SCAN's, as it was by 1.5 to 2 eV in our tests of three dioxides. Here k is in the reciprocal axes of the conventional cell."]}, "run_times": {"relaxation_and_ground_state": ["The learned potential PET-OMat, first guess at the structure, which DFT may not use (12 atoms): 9 s on 4 vCPUs (AMD EPYC).", "r²SCAN single point, 23 runs: from 19 s (12 atoms, 60 k-points, light settings) to 3.4 min (24 atoms, 50 k-points, spin-polarised, light settings) on 4 vCPUs, summing to 34 min.", "r²SCAN single point, 19 runs (spin-polarised): from 22 s (12 atoms, 60 k-points, light settings) to 2.5 min (24 atoms, 50 k-points, light settings) on 16 vCPUs, summing to 17 min.", "r²SCAN single point, 4 runs (24 atoms, spin-polarised): from 10 s (30 k-points, light settings) to 17 s (40 k-points, light settings) on one H100 GPU, summing to 51 s.", "r²SCAN relaxation, 3 runs (spin-polarised): from 79 s (12 atoms, 100 k-points, 10 steps) to 2.5 min (24 atoms, 24 k-points, 14 steps) on 16 vCPUs (AMD EPYC), summing to 5.4 min.", "r²SCAN relaxation, 3 runs (12 atoms, spin-polarised): from 61 s (60 k-points, 2 steps) to 2.6 min (48 k-points, 9 steps) on 4 vCPUs, summing to 5.2 min.", "r²SCAN single point with band energies (12 atoms, 240 k-points, bands at 207 k-points, spin-polarised): 3.3 min on 4 vCPUs (Intel Xeon 6975P-C).", "r²SCAN single point with band energies, 2 runs (12 atoms, spin-polarised): 11 s (60 k-points, bands at 18 k-points) and 26 s (240 k-points, bands at 24 k-points) on 16 vCPUs (AMD EPYC).", "r²SCAN+SOC single point with band energies (12 atoms, 60 k-points, bands at 18 k-points): 3.2 min on 4 vCPUs (AMD EPYC 9R45).", "Together these used 9.1 vCPU-hours and 51 s of an H100."]}}